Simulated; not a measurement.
{"material": "amorphous SiO₂/largely crystalline HfO₂ with an oxide layer of 75% Lu and 25% Rb", "family": "dipole layers between amorphous silica and largely crystalline hafnia", "design": {"dopant": "Rb", "codopant": "Lu", "share": 75}, "added_cations_1e14_per_cm2": {"Lu": 5.44, "Rb": 1.81}, "method": "Learned potentials made this structure. NEP89 quenched the two films, and PET-MAD relaxed them, and then, with every mass set to 25 u, melted the middle of the stack at 5000 K, held it at 3200 K for 4.5 ps, cooled it to 1400 K in 9 ps and then to 100 K, and relaxed it. r²SCAN at 500 eV (PAW, Γ point, dipole correction) then relaxed it for up to 12 steps, towards 0.12 eV/Å. Atoms tagged 0 stayed where the potentials put them, and those tagged 2 moved as one body. The undoped stacks' and crystalline oxides' values were calculated beforehand in the DFT code, with the same PAW files. A threshold shift is the vacuum step of a blank, which is the same stack with a layer of HfO₂, less this stack's.", "check_against_measurements": "This method missed its check: for six elements, differences between mean shifts were 0.32 V off, where 0.25 was allowed and predicting no change gives 0.44. That supports a large change's direction, and not its size. The other quantities are unchecked. No measured shift was compared for Lu. No measured shift was compared for Rb.", "limits": "There is no silicon channel, gate metal or fixed charge, and the layer was put at the interface by hand. The potentials have no explicit long-range electrostatics. PET-MAD's energies favour large dipoles more than r²SCAN's do, so it probably exaggerates differences between layers. The slab's free faces can set its gap. The melt's height is fixed by an assumed volume for each oxide, which the added thickness mostly repeats.", "note": "This is one small glass. Its step scatters from glass to glass by 0.6 to 1.2 V, depending on the layer, so only the mean of many is a prediction. A state's shares are as the DFT code divides it among the atoms, and another division would give other shares.", "zero_of_the_shifts": "The blank only adds HfO₂ to HfO₂, which should shift nothing, yet its vacuum step lies 0.26 ± 0.05 V from that of the stack with no layer, for an unknown cause. So the zero of these shifts is unsure by about that much, and those from the blank were mostly more negative than the measured ones.", "threshold_shift_of_all_cells_V": {"mean": -0.663, "standard_error": 0.092, "cells": 127, "mean_from_the_stack_with_no_layer": -0.401}, "r2SCAN": {"vacuum_step_hafnia_less_silica_eV": -1.02, "slab_gap_eV": 4.284, "highest_filled_state_shares": {"O": 0.96, "Si": 0.0, "Hf": 0.04, "Lu": 0.0, "Rb": 0.0}, "lowest_empty_state_shares": {"O": 0.39, "Si": 0.0, "Hf": 0.6, "Lu": 0.01, "Rb": 0.0}, "threshold_shift_V": -0.876, "largest_force_left_eV_per_angstrom": 0.096, "dopants": {"Lu": {"effective_coordination_number": 5.22, "oxygen_bond_angstrom": 2.208, "share_of_its_oxygens_on_Si": 0.7, "share_of_its_oxygens_on_Hf": 0.52}, "Rb": {"effective_coordination_number": 8.4, "oxygen_bond_angstrom": 2.964, "share_of_its_oxygens_on_Si": 0.47, "share_of_its_oxygens_on_Hf": 0.63}}, "Si_O_Si_bridges": 39, "oxygens_on_one_Si": 18, "O_O_bonds": 0}, "structure_from_the_learned_potentials": {"cell_angstrom": [10.5, 10.5, 29.0], "elements": "O O O O Si Si O Si Si Si Si O O Si O O O O Si O O O Si O O O Si Si O Si Si Si Si O O O O Si O O O Si O Si O O O O Si O O O O O O Si Si O Si O O O O O Si O O O O Si O O Hf O O O O O O O O O O O O O O Hf O Hf O Hf O O Hf O O O O O Hf Hf O Hf O O O O O Hf O Hf Hf Hf O Hf O Hf O Hf O O O O O O Hf Hf Hf O Hf O O O Hf Hf Hf O O O O Hf Hf O Lu Lu O O Lu O O O O O O O Rb Lu Lu O Lu Rb", "tags": "111001101011111101001001001001000101011101111011100000110100111010100101112111121122211222112212121121212222222112221212121211122212112121121112111111111111111111", "positions_angstrom": [[1.407, 4.331, 11.212], [2.683, 7.318, 12.813], [7.098, 3.927, 18.456], [1.158, 9.436, 7.321], [10.282, 9.322, 8.128], [7.736, 7.15, 11.448], [7.197, 8.492, 10.739], [3.871, 9.848, 6.636], [9.657, 4.297, 14.539], [7.702, 5.45, 6.587], [4.07, 0.12, 9.527], [4.246, 6.677, 10.862], [1.102, 6.786, 10.133], [1.641, 8.448, 13.314], [7.016, 10.112, 12.682], [9.168, 4.401, 12.914], [6.388, 6.367, 6.388], [2.3, 1.918, 12.437], [8.786, 3.986, 8.98], [4.925, 8.612, 6.466], [10.26, 4.563, 9.224], [4.45, 1.598, 8.957], [5.206, 7.167, 7.149], [8.889, 2.064, 12.013], [5.641, 7.363, 8.714], [8.546, 9.056, 5.548], [4.22, 7.137, 12.417], [4.771, 2.083, 7.444], [7.656, 3.997, 5.853], [1.119, 5.162, 9.892], [1.164, 9.407, 5.71], [3.706, 4.853, 8.044], [9.131, 0.048, 5.951], [4.916, 4.873, 9.166], [3.899, 6.18, 7.108], [8.05, 3.744, 10.383], [9.299, 10.493, 7.58], [8.086, 3.471, 11.981], [5.08, 8.562, 12.455], [7.56, 7.195, 13.056], [9.624, 7.906, 7.667], [8.766, 10.112, 16.758], [0.423, 8.428, 12.232], [5.087, 0.96, 14.498], [5.439, 10.164, 10.267], [0.422, 7.996, 5.302], [3.024, 0.118, 10.754], [6.75, 6.001, 10.812], [5.458, 6.244, 9.87], [3.931, 3.467, 7.212], [6.352, 2.299, 7.312], [4.395, 0.877, 6.401], [0.125, 0.099, 5.244], [2.744, 9.601, 5.451], [9.23, 6.968, 10.921], [3.046, 0.546, 12.343], [9.46, 7.758, 6.031], [6.45, 4.525, 16.013], [7.792, 2.586, 6.658], [8.871, 6.288, 5.811], [6.733, 3.687, 12.773], [4.494, 2.284, 15.251], [1.334, 8.256, 14.89], [8.246, 1.367, 5.668], [6.153, 9.44, 11.508], [8.867, 2.793, 7.869], [0.669, 3.694, 14.382], [2.251, 5.004, 8.743], [7.91, 5.144, 8.193], [0.072, 7.86, 10.741], [3.472, 9.816, 8.224], [10.452, 9.161, 9.739], [3.456, 2.206, 16.922], [8.917, 3.019, 15.314], [1.474, 9.429, 23.753], [8.29, 9.602, 20.106], [3.041, 9.355, 20.081], [2.28, 0.82, 15.654], [1.624, 3.048, 17.013], [6.716, 5.93, 23.756], [3.221, 0.387, 17.869], [5.451, 5.819, 19.172], [1.788, 7.678, 21.936], [9.531, 9.434, 23.703], [9.528, 5.938, 23.711], [9.16, 8.717, 17.46], [1.466, 6.196, 17.552], [5.569, 0.681, 23.325], [4.318, 4.188, 21.743], [8.16, 5.934, 22.234], [10.012, 0.639, 16.672], [2.049, 7.77, 19.023], [4.318, 0.681, 21.738], [7.044, 4.183, 21.94], [8.796, 7.761, 19.376], [7.043, 0.682, 21.94], [2.716, 5.992, 19.918], [4.274, 5.941, 23.701], [8.214, 5.984, 20.225], [6.635, 7.048, 15.781], [5.572, 4.182, 23.328], [4.169, 0.722, 19.653], [7.042, 7.682, 21.942], [5.08, 3.774, 19.486], [1.791, 0.681, 21.936], [9.57, 0.682, 21.75], [9.53, 2.432, 23.705], [6.717, 9.432, 23.756], [1.789, 4.185, 21.93], [2.906, 9.43, 22.22], [4.275, 9.433, 23.693], [7.226, 0.745, 19.571], [2.897, 9.511, 16.387], [0.326, 0.68, 23.331], [9.57, 4.185, 21.751], [5.568, 7.682, 23.329], [2.43, 9.851, 13.21], [0.326, 4.181, 23.332], [0.218, 7.852, 19.488], [0.324, 7.679, 23.334], [6.83, 7.795, 18.529], [1.472, 5.927, 23.754], [5.673, 9.884, 19.632], [1.473, 2.434, 23.747], [7.681, 0.561, 17.587], [3.189, 2.534, 19.964], [6.87, 5.936, 17.488], [2.909, 5.932, 22.223], [8.158, 9.432, 22.232], [4.276, 2.433, 23.692], [8.878, 4.226, 19.548], [6.717, 2.432, 23.752], [0.029, 1.095, 13.847], [3.926, 8.136, 17.874], [8.161, 2.432, 22.231], [0.562, 1.874, 15.555], [2.908, 2.434, 22.218], [5.813, 2.069, 20.289], [8.448, 2.31, 20.086], [9.571, 7.679, 21.75], [8.851, 6.048, 17.87], [1.94, 4.585, 18.526], [5.104, 7.861, 19.468], [4.318, 7.681, 21.74], [8.449, 0.819, 13.676], [0.501, 2.83, 12.386], [6.655, 1.317, 14.729], [4.9, 6.122, 13.429], [6.871, 2.579, 16.52], [8.263, 9.713, 15.255], [0.208, 3.89, 19.106], [3.83, 4.054, 17.889], [5.24, 1.942, 17.982], [4.555, 0.853, 12.953], [9.474, 5.744, 15.148], [4.802, 9.983, 15.224], [0.47, 0.784, 19.375], [10.462, 7.212, 16.418], [6.724, 5.434, 14.138], [1.407, 8.831, 17.386], [6.546, 8.652, 14.493], [4.192, 3.69, 11.741]]}, "structure_after_r2SCAN": {"cell_angstrom": [10.5, 10.5, 29.0], "elements": "O O O O Si Si O Si Si Si Si O O Si O O O O Si O O O Si O O O Si Si O Si Si Si Si O O O O Si O O O Si O Si O O O O Si O O O O O O Si Si O Si O O O O O Si O O O O Si O O Hf O O O O O O O O O O O O O O Hf O Hf O Hf O O Hf O O O O O Hf Hf O Hf O O O O O Hf O Hf Hf Hf O Hf O Hf O Hf O O O O O O Hf Hf Hf O Hf O O O Hf Hf Hf O O O O Hf Hf O Lu Lu O O Lu O O O O O O O Rb Lu Lu O Lu Rb", "tags": "111001101011111101001001001001000101011101111011100000110100111010100101112111121122211222112212121121212222222112221212121211122212112121121112111111111111111111", "positions_angstrom": [[1.341, 4.327, 11.208], [2.658, 7.304, 12.797], [6.874, 3.843, 18.38], [1.158, 9.436, 7.321], [10.282, 9.322, 8.128], [7.719, 7.143, 11.423], [7.194, 8.486, 10.707], [3.871, 9.848, 6.636], [9.534, 4.224, 14.473], [7.702, 5.45, 6.587], [4.066, 0.123, 9.51], [4.207, 6.639, 10.828], [1.09, 6.786, 10.118], [1.609, 8.428, 13.293], [6.95, 10.105, 12.646], [9.024, 4.38, 12.86], [6.388, 6.367, 6.388], [2.209, 1.9, 12.344], [8.786, 3.986, 8.98], [4.925, 8.612, 6.466], [10.259, 4.56, 9.2], [4.45, 1.598, 8.957], [5.206, 7.167, 7.149], [8.761, 2.022, 11.964], [5.641, 7.363, 8.714], [8.546, 9.056, 5.548], [4.186, 7.126, 12.374], [4.771, 2.083, 7.444], [7.656, 3.997, 5.853], [1.108, 5.166, 9.884], [1.164, 9.407, 5.71], [3.706, 4.853, 8.044], [9.131, 0.048, 5.951], [4.926, 4.858, 9.15], [3.899, 6.18, 7.108], [8.002, 3.732, 10.344], [9.299, 10.493, 7.58], [7.97, 3.428, 11.934], [5.033, 8.553, 12.376], [7.528, 7.197, 13.024], [9.624, 7.906, 7.667], [8.584, 10.07, 16.713], [0.368, 8.368, 12.245], [4.92, 0.864, 14.468], [5.44, 10.165, 10.222], [0.422, 7.996, 5.302], [2.991, 0.089, 10.7], [6.732, 5.99, 10.8], [5.444, 6.232, 9.858], [3.931, 3.467, 7.212], [6.352, 2.299, 7.312], [4.395, 0.877, 6.401], [0.125, 0.099, 5.244], [2.744, 9.601, 5.451], [9.208, 6.943, 10.886], [2.968, 0.532, 12.275], [9.46, 7.758, 6.031], [6.255, 4.458, 15.918], [7.792, 2.586, 6.658], [8.871, 6.288, 5.811], [6.614, 3.622, 12.72], [4.322, 2.185, 15.226], [1.339, 8.266, 14.884], [8.246, 1.367, 5.668], [6.131, 9.425, 11.46], [8.867, 2.793, 7.869], [0.541, 3.627, 14.306], [2.251, 5.004, 8.743], [7.91, 5.144, 8.193], [0.046, 7.844, 10.734], [3.472, 9.816, 8.224], [10.439, 9.161, 9.745], [3.25, 2.078, 16.874], [8.758, 2.936, 15.195], [1.241, 9.332, 23.663], [8.069, 9.52, 20.032], [2.774, 9.254, 20.008], [2.097, 0.716, 15.594], [1.432, 2.954, 16.935], [6.483, 5.833, 23.666], [2.97, 0.284, 17.82], [5.217, 5.723, 19.132], [1.555, 7.581, 21.846], [9.298, 9.336, 23.614], [9.295, 5.84, 23.621], [8.938, 8.696, 17.472], [1.367, 6.091, 17.388], [5.336, 0.584, 23.235], [4.085, 4.091, 21.653], [7.928, 5.837, 22.144], [9.83, 0.596, 16.6], [1.81, 7.662, 18.979], [4.085, 0.584, 21.648], [6.811, 4.086, 21.85], [8.527, 7.668, 19.328], [6.81, 0.585, 21.85], [2.506, 5.881, 19.844], [4.041, 5.844, 23.611], [7.954, 5.871, 20.139], [6.551, 6.993, 15.723], [5.339, 4.085, 23.238], [3.937, 0.616, 19.568], [6.809, 7.585, 21.853], [4.848, 3.688, 19.464], [1.558, 0.584, 21.846], [9.338, 0.585, 21.66], [9.297, 2.335, 23.615], [6.484, 9.335, 23.666], [1.556, 4.087, 21.841], [2.673, 9.333, 22.13], [4.042, 9.336, 23.603], [6.982, 0.657, 19.494], [2.645, 9.366, 16.318], [0.093, 0.583, 23.241], [9.337, 4.087, 21.661], [5.335, 7.584, 23.239], [2.348, 9.842, 13.13], [0.094, 4.084, 23.242], [-0.061, 7.371, 19.255], [0.091, 7.582, 23.244], [6.59, 7.691, 18.461], [1.24, 5.83, 23.664], [5.438, 9.776, 19.57], [1.24, 2.337, 23.657], [7.49, 0.516, 17.522], [2.953, 2.43, 19.895], [6.635, 5.844, 17.412], [2.676, 5.835, 22.133], [7.926, 9.335, 22.142], [4.043, 2.336, 23.602], [8.659, 4.127, 19.469], [6.484, 2.335, 23.662], [-0.082, 1.029, 13.752], [3.679, 8.006, 17.805], [7.928, 2.335, 22.141], [0.411, 1.792, 15.474], [2.675, 2.336, 22.128], [5.59, 1.985, 20.234], [8.225, 2.216, 20.001], [9.338, 7.582, 21.66], [8.604, 5.977, 17.759], [1.747, 4.5, 18.404], [4.864, 7.748, 19.398], [4.085, 7.583, 21.65], [8.313, 0.832, 13.681], [0.386, 2.767, 12.301], [6.48, 1.211, 14.727], [4.901, 6.147, 13.394], [6.606, 2.51, 16.481], [8.128, 9.651, 15.209], [-0.016, 3.846, 18.984], [3.647, 3.926, 17.838], [5.037, 1.789, 17.941], [4.464, 0.828, 12.901], [9.318, 5.658, 15.106], [4.607, 9.888, 15.163], [0.251, 0.779, 19.279], [10.203, 7.092, 16.526], [6.72, 5.396, 14.091], [1.154, 8.769, 17.402], [6.413, 8.595, 14.436], [4.079, 3.723, 11.768]]}, "run_times": ["melt and quench of 2 cells with the learned potential PET-MAD, 64 runs (162 atoms): 2,003 to 5,338 s each on 4 vCPUs (AMD EPYC, Intel Xeon).", "r²SCAN relaxation, 128 runs (162 atoms): 145 to 901 s each on 16 vCPUs (AMD EPYC, Intel Xeon).", "HSE06 single point, 4 runs (162 atoms): 586 to 920 s each on 16 vCPUs (AMD EPYC, Intel Xeon)."]}